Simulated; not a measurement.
{"formula": "BaCoO3", "space_group": "P6_3/mmc", "property": "quasiparticle band gap", "method": {"name": "G₀W₀ from HSE06, without phonons or spin–orbit coupling, but for the values that name the coupling", "program": "VASP 6.6.1", "known_error": "In our tests on 15 magnetic insulators of 3d metals, G₀W₀ from HSE06 was within 0.45 eV of the measured gap, mostly an optical one, in five of divalent manganese, and 0.8 to 1.8 eV too wide in the others, but in one more, which r²SCAN leaves nearly without a gap, it was 1.1 eV too narrow."}, "notes": ["The d orbitals of Co are filled as in the ground state, but neither HSE06 nor G₀W₀ has a U.", "The least direct gap is taken within one spin.", "Excitations within a partly filled d shell can absorb light far below this gap.", "VASP gives the quasiparticle levels, in the ground state's magnetic order, and our own scripts extrapolate them in k-points and basis and interpolate them between k-points.", "The remaining notes are on the crystal's structure and ground state.", "r²SCAN+U can choose the wrong magnetic order, or give one to a crystal that really has none."], "caution": "The crystal's structure or ground state is in some doubt; see the notes after the results.", "values": {"band_gap_eV": 2.65, "gap_type": "indirect, but nearly direct", "valence_top_at": "Γ", "conduction_bottom_at": "L", "least_direct_gap_eV": 2.74, "least_direct_gap_at": "M", "numerical_error_eV": 0.13, "band_gap_with_spin_orbit_eV": 2.66, "band_gap_in_HSE06_eV": 2.73, "distance_between_the_two_spins'_valence_tops_eV": 0.41, "distance_between_the_two_spins'_conduction_bottoms_eV": 0.58, "quasiparticle_weight_at_valence_top": 0.73, "quasiparticle_weight_at_conduction_bottom": 0.71}, "structure": {"cell": {"a": 5.668, "c": 4.76}, "sites": [["Ba", "2c", "1/3", "2/3", 0.25], ["Co", "2a", 0, 0, 0], ["O", "6h", 0.8523, 0.7046, 0.25]], "relaxed_in": "r²SCAN+U (U = 2.3 eV on Co)", "starting_structure": "a calculated one from the Materials Project"}, "ground_state": {"method": "r²SCAN+U", "program": "our DFT code", "energy_above_hull_meV_per_atom": 0, "band_gap_eV": 1.35, "magnetic_order": "ferromagnetic", "kind_of_order_is_decided_in_this_method": false}, "notes_on_the_results": {"notes": ["Both edges belong to the minority spin.", "The valence top of the minority spin lies 0.41 eV above the other spin's, and the conduction bottom of the minority spin lies 0.58 eV below the other spin's. The two bottoms lie 0.27 eV apart in r²SCAN+U and 0.16 eV apart in HSE06.", "By their charge within the atoms' spheres, the states at the top are 50% O p and 32% Co d, and those at the bottom 75% Co d and 13% O p. Those at the other spin's bottom are 46% Co d and 33% O p. In these runs HSE06's own gap is 2.73 eV. The electrons' permittivity ε∞, in the RPA on HSE06's orbitals, is 4.2 on the finest mesh. The quasiparticles' weights Z are 0.73 at the top and 0.71 at the bottom.", "Convergence: meshes of 8 and 12 k-points, with the screening and the empty bands cut off at 100 eV, put the two edge states 2.83 eV apart. Extrapolating the mesh changes that by −0.03 eV, and extrapolating the basis by −0.15 eV. These steps are numerical, and only their sum is G₀W₀'s gap. The basis's effect was found by G₀W₀ from r²SCAN+U on a coarse mesh, with cutoffs of up to 400 eV, and carried to these states by a fit on their orbitals. The gap's numerical error is about ±0.13 eV, mostly from the basis. The error of the conduction bottoms' distance is about ±0.14 eV.", "With spin–orbit coupling and the spins along c, the gap is 2.66 eV and the two spins' conduction bottoms lie 0.57 eV apart. The shifts are those of like states in self-consistent r²SCAN+U, at the edges' k-points and others near them in energy. That run has a U of 4 eV, starts from the collinear filling of the d orbitals, and tries no other.", "The remaining notes are on the crystal's structure and ground state.", "The magnetic order is undecided, since the lowest states are too close to rank with confidence.", "The gap depends on the order: in r²SCAN+U and on the same k-points, another state, with opposed spins and no net moment, has a gap that is 0.05 eV wider."]}, "run_times": {"this_property": ["Our DFT code, r²SCAN+U single point with band energies (10 atoms, 300 k-points, bands at 3 k-points, spin-polarised): 30 s on 4 vCPUs (AMD EPYC)."]}}